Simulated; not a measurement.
{"formula": "BaIrPtGe2", "space_group": "I-4m2", "property": "relaxed structure and formation energy", "method": {"name": "r²SCAN", "program": "our DFT code", "known_error": "On alloys and other crystals with few anions or none in our tests, it missed measured formation enthalpies by 0.05 eV per atom and volumes by 1.5% on average. Its competing phases and elements may have used any of our builds. Put on one zero, their energies agreed within 0.13 meV per atom in nine of ten, but about one magnetic run in fifty ended in another state."}, "notes": ["A learned potential took the relaxation's first steps, and DFT finished it. No distortion of lower symmetry was looked for, except any that an order of spins or orbitals brings, so the crystal may be unstable against one.", "The values with spin–orbit coupling rest on a further run, with no atom moved. All the others leave it out. In our tests on six compounds, our DFT code and VASP differed by 0.01 eV per atom on average in the coupling's effect on the formation energy.", "The hull is built from a list of measured and predicted phases of these elements, in the same method. Most of those were relaxed by a learned potential and then loosely by DFT, which in a few left the potential's cell as it was.", "In our tests the cohesive energies of 22 transition metals missed by 0.4 eV per atom on average, and a compound carries its elements' errors in proportion.", "The states at the Fermi level are averaged over about 0.1 eV.", "The formation energy is relative to bcc Ba, fcc Ir, fcc Pt and diamond Ge.", "Our list of phases has no other structure of this formula, so none was compared."], "values": {"formation_energy_eV_per_atom": -0.719, "energy_above_hull_meV_per_atom": 56, "cohesive_energy_eV_per_atom": 5.24, "band_gap_eV": 0.0, "states_at_fermi_level_per_eV_per_atom": 0.39, "unenhanced_sommerfeld_coefficient_mJ_per_K2_per_mol_of_atoms": 0.92, "density_g_per_cm3": 10.11, "volume_Å3_per_atom": 22.01, "magnetic_order": "none", "formation_energy_with_spin_orbit_eV_per_atom": -0.698, "band_gap_with_spin_orbit_eV": 0.0, "states_at_fermi_level_with_spin_orbit_per_eV_per_atom": 0.4, "dimensions_of_bonding": 3, "is_polar": false, "nearest_neighbours_Å": {"Ir–Ge": 2.48, "Pt–Ge": 2.48, "Ba–Ge": 3.46}, "neighbours": {"Ba": "8 Ge at 3.46 Å, 4 Ir at 3.87 Å, 4 Pt at 3.87 Å and 4 Ba at 4.10 Å", "Ir": "4 Ge at 2.48 Å and 4 Pt at 2.90 Å", "Pt": "4 Ge at 2.48 Å and 4 Ir at 2.90 Å", "Ge": "2 Ir at 2.48 Å, 2 Pt at 2.48 Å and 4 Ba at 3.46 Å"}, "shortest_distances_of_other_pairs_Å": {"Ge–Ge": 3.78}, "lowest_mixture_of_other_formulas": [{"formula": "BaIr2Ge2", "space_group": "P2_1/c", "share_of_atoms": 0.5, "formation_energy_eV_per_atom": -0.701, "structure_is_by_analogy": true}, {"formula": "BaPt2Ge2", "space_group": "C2/c", "share_of_atoms": 0.5, "formation_energy_eV_per_atom": -0.85, "structure_is_from": "OQMD"}], "energy_above_that_mixture_meV_per_atom": 56}, "structure": {"cell": {"a": 4.097, "c": 13.117}, "sites": [["Ba", "2a", 0, 0, 0], ["Ir", "2c", 0, 0.5, 0.25], ["Pt", "2d", 0, 0.5, 0.75], ["Ge", "4e", 0, 0, 0.356]], "relaxed_in": "r²SCAN", "before_relaxation": {"source": "a calculated one from the Alexandria database", "space_group": "I-4m2", "cell": {"a": 4.151, "c": 12.98}, "sites": [["Ba", "2a", 0, 0, 0], ["Ir", "2c", 0, 0.5, 0.25], ["Pt", "2d", 0, 0.5, 0.75], ["Ge", "4e", 0, 0, 0.3581]]}}, "notes_on_the_results": {"notes": ["No lower state came from starting with parallel or opposed spins."]}, "run_times": {"relaxation_and_ground_state": ["The learned potential PET-MAD, first guess at the structure, which DFT may not use (5 atoms): 15 s on 4 vCPUs (AMD EPYC).", "Our DFT code, r²SCAN single point, 8 runs: from 11 s (5 atoms, 100 k-points, spin-polarised) to 41 s (10 atoms, 144 k-points, spin-polarised, light settings) on 4 vCPUs (Intel Xeon), summing to 2.8 min.", "Our DFT code, r²SCAN single point (10 atoms, 144 k-points, spin-polarised, light settings): 15 s on 16 vCPUs (Intel Xeon).", "Our DFT code, r²SCAN relaxation (5 atoms, 400 k-points, 6 steps): 21 s on 4 vCPUs (Intel Xeon).", "Our DFT code, r²SCAN single point with band energies (5 atoms, 400 k-points, bands at 184 k-points): 51 s on 4 vCPUs (Intel Xeon).", "Our DFT code, r²SCAN single point with density of states (5 atoms, 147 k-points, 1,176-point k-mesh for the density of states): 33 s on 4 vCPUs (Intel Xeon).", "Our DFT code, r²SCAN+SOC single point with density of states (5 atoms, 147 k-points, 1,176-point k-mesh for the density of states): 30 s on 16 vCPUs (Intel Xeon).", "Together these used 31 vCPU-minutes."]}}